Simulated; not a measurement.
{"formula": "Pd(AsF6)2", "space_group": "P-1", "property": "lattice thermal conductivity", "of": {"temperature_K": 600}, "method": {"name": "the phonons' Boltzmann equation with three-phonon, four-phonon and isotope scattering, and wave-like tunnelling between branches, on forces from r²SCAN+rVV10", "program": "The DFT code, phono3py 4.13 and FourPhonon 1.3, with our own scripts for the force constants", "known_error": "In our tests near 300 K, some in PBEsol, crystals that were too anharmonic for this method or had imaginary modes came out at 0.3 to 4 times the measured value."}, "notes": ["The crystal is taken as perfectly ordered, and any mixing of its elements on one kind of site, as in a solid solution, would usually lower the conductivity, and greatly if their masses differ widely.", "An element's sites are numbered in the order in which the structure lists them.", "Wavevectors q are in the reciprocal axes of the conventional cell.", "The remaining notes are on the crystal's structure and ground state.", "A crystal with this formula and space group has been made, but this one began from another, predicted structure, and needn't have the same arrangement of atoms."], "caution": "Some of these results are doubtful; see the notes after them.", "structure": {"cell": {"a": 5.056, "b": 5.065, "c": 8.264, "alpha": 86.21, "beta": 76.09, "gamma": 68.38}, "sites": [["Pd", "1a", 0, 0, 0], ["As", "2i", 0.4746, 0.7658, 0.2693], ["F", "2i", 0.2821, 0.2011, 0.9362], ["F", "2i", 0.238, 0.7152, 0.4391], ["F", "2i", 0.2898, 0.1808, 0.6335], ["F", "2i", 0.26, 0.7094, 0.1282], ["F", "2i", 0.2783, 0.1189, 0.2596], ["F", "2i", 0.3293, 0.59, 0.7641]], "relaxed_in": "r²SCAN+rVV10", "starting_structure": "a guess, made by putting other elements into another crystal's structure, and relaxing or resizing it with learned potentials"}, "values": {"conductivity_W_per_m_K": null}, "ground_state": {"method": "r²SCAN+rVV10", "program": "dft", "energy_above_hull_meV_per_atom": 46, "magnetic_order": "none"}, "notes_on_the_results": {"notes": ["The conductivity isn't settled, since at 600 K the calculated widths of its phonons are on average 12.8% of their frequencies, and we trust this perturbation theory only up to 8%. Without four-phonon scattering, whose calculated rates are unsure once they are so high, the mean width would be 4.7%. The fitted force constants give no imaginary phonon.", "Much of the heat would pass by tunnelling between modes, which this method overestimates in a crystal of weakly bound layers, chains or molecules. The solution itself came to 0.77 W/(m K), as a mean over directions. That and the figures below may be far off, and count as no values. In our tests, crystals that were too anharmonic mostly came out at 0.4 to 0.9 times their measured conductivities, but CuI at 4 times. The force constants were fitted to the forces in 142 randomly displaced supercells, with Born charges found by perturbation theory with r²SCAN.", "By direction, the solution came to 1.10 W/(m K) along a, 0.64 along b and 0.63 along c, and its principal values are 0.48, 0.72 and 1.11. The lowest lies 43° from the normal to a and b. The lowest isn't settled, since much of it is tunnelling between modes, which this method overestimates across weakly bound layers or chains. The middle principal value, 0.72, may be too high, since 74% of it is tunnelling between modes, which this method overestimates across weakly bound chains or molecules.", "The heat capacity is 3.02 MJ/(m³ K). In displacements as large as classical thermal motion's, the cubic forces are 21% of the harmonic ones. The strongest bonds set that figure, which says little of a loosely held atom. Over all the modes, most of which carry little heat, the phonons' widths are on average 12.8% of their frequencies, and would be 4.7% without four-phonon scattering. Four-phonon collisions make 39% of the scattering of those that carry the heat.", "Half of the heat is carried by phonons below 39 cm⁻¹, and nine tenths below 355, in a spectrum that reaches 781 and whose widest gap runs from 563 to 651. Half is carried by free paths of over 1.8 nm, in modes that hold 1.3% of the heat capacity. Half is carried by phonons that are faster than 1.7 km/s, and half by those that live longer than 0.98 ps. These medians follow whichever modes still carry the heat, so more scattering can raise them.", "By frequency, in steps of 50 cm⁻¹ from zero, the shares of the heat are 59, 12, 3, 3, 3, 3, 6, 3, 1 and 3%, with 4% above 500. By branch, counted from the lowest at each wavevector, the first 6 carry 19, 22, 23, 2, 1 and 2%, and the other 39 together 31%.", "These are the 8 modes with the largest shares of the heat on this mesh of 567 wavevectors, each with its number of equivalent wavevectors, its frequency, speed and lifetime, and their joint share: branch 3 at q = (1/9, 0, 0), ×2, 31 cm⁻¹, 3.8 km/s, 5.2 ps, 3.8%; branch 3 at q = (0, 0, 1/7), ×2, 17 cm⁻¹, 3.0 km/s, 6.4 ps, 2.1%; branch 3 at q = (1/9, 0, 1/7), ×2, 33 cm⁻¹, 3.7 km/s, 3.1 ps, 2.0%; branch 1 at q = (1/9, 0, 0), ×2, 12 cm⁻¹, 2.0 km/s, 8.4 ps, 1.6%; branch 3 at q = (1/9, 0, −1/7), ×2, 34 cm⁻¹, 3.3 km/s, 3.6 ps, 1.4%; branch 2 at q = (1/9, 0, 1/7), ×2, 19 cm⁻¹, 2.3 km/s, 5.6 ps, 1.3%; branch 3 at q = (0, 1/9, 0), ×2, 18 cm⁻¹, 2.6 km/s, 3.8 ps, 1.3%; branch 2 at q = (1/9, 0, 0), ×2, 14 cm⁻¹, 2.0 km/s, 6.2 ps, 1.3%. The modes nearest Γ also stand for the longer waves that the mesh misses, so their shares, and those of the lowest frequencies, depend on the mesh. The four-phonon rates are sampled at random, so the lifetime and share of a mode that is scattered mostly that way can be far off.", "It would be 44% higher without four-phonon scattering, the same with one isotope of each element, and the same by relaxation times, which treat every collision as resisting the flow. Tunnelling between modes gives 61% of it, or 0.47 W/(m K), which is left out of the shares of the heat above. Our own correction for the longest sound waves, which phono3py's mesh samples poorly, gives 5% of the conductivity. In grains of 100 nm, whose walls scatter every phonon, it is 0.75 W/(m K), or 97% as much. That includes 0.47 W/(m K) of tunnelling, which was calculated again with the walls' scattering added to the modes' widths. Of the heat in those grains, tunnelling aside, half is carried below 40 cm⁻¹ and nine tenths below 360, and the lowest three branches carry 63%. Tunnelling isn't calculated again for the mean values without four-phonon scattering and with one isotope of each element, but is held at 0.47 W/(m K).", "By the fitted force constants, the lowest optical mode at Γ is 70 cm⁻¹, moving the atoms mostly along a, with 69% of its kinetic energy on F (22% on F5 and 18% on F2) and 31% on As; and the lowest mode of the waves that double the cell, at q = (0, 0, 1/2), is 18 cm⁻¹, moving the atoms mostly along a, with 46% of its kinetic energy on F, 30% on As and 24% on Pd. Under 40 cm⁻¹ the fit can be off by tens of cm⁻¹, and can hide a weak instability. A mode can be low because its atoms are heavy, so these shares needn't show which atom is held most loosely.", "At 600 K its phonons are strongly damped. Heat then also shifts their frequencies, which is left out, and can change the value by a third or more.", "A separate calculation of its harmonic spectrum, by frozen waves, found no imaginary mode at its own wavevectors.", "The remaining notes are on the crystal's structure and ground state.", "The crystal lies 46 meV per atom above another structure of this formula, one from our own calculations in space group P-1 too, with much the same sites but 4% smaller in volume.", "In our tests on compounds of Rh, Ir, Pd, Pt or Au with oxygen or a halogen, so narrow a gap in r²SCAN+rVV10 was typically 45 to 65% narrower than HSE06's, which may itself be too wide."]}, "run_times": {"this_property": ["Drawing of randomly displaced supercells: 3 s on 4 vCPUs (Intel Xeon).", "r²SCAN+rVV10 single point, 146 runs: from 6 s (45 atoms, 12 k-points) to 54 s (75 atoms, 3×3×3 k-mesh) on 16 vCPUs, summing to 41 min.", "r²SCAN DFPT permittivity and Born charges with their ground state (15 atoms, 120 k-points, further k-points of its own for the field's response): 37 s on 16 vCPUs (Intel Xeon).", "phono3py and FourPhonon, phonon Boltzmann transport with three-phonon scattering and randomly sampled four-phonon processes, after a fit of force constants to given forces (15 atoms, 567 three-phonon q-points): 11 min on 16 vCPUs (Intel Xeon).", "Together these used 14 vCPU-hours."]}}